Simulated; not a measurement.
{"material": "amorphous As₄₃Se₅₇", "family": "infrared chalcogenide glasses", "design": {"base": "Se", "second": "As", "second_percent": 43, "third": null, "third_percent": 0, "fourth": null, "fourth_percent": 0}, "nominal_atomic_percent": {"As": 43.0, "Se": 57.0}, "method": "One cell of this glass, which learned potentials quenched from the melt and DFT then relaxed. One cell's values scatter about the glass's. The melts were cooled under a load, which was chosen to bring six trial glasses near their measured densities. So fast a quench leaves more disorder than a real glass has, and the composition may really crystallise or unmix. VASP then calculated the cells in r²SCAN+rVV10 at one k-point, without spin. A cell counts as relaxed if no force is over 0.15 eV/Å. A learned potential proposes how the ions follow a strain or a field, and directions in which it slides are pinned. That can leave one cell's modulus a fifth too high. The moduli are Voigt's averages, an upper bound. Neighbours are counted within 0.4 Å of the sum of their covalent radii but not across four-membered rings, and their means are over the atoms. The mean bond length averages each kind of bond's median. The formation energy is from the elements' crystals and molecules, whose runs had their own cutoff and k-meshes, with no correction. The electrons' responses are plain r²SCAN's. The spectrum is of independent electrons on a finer mesh, with the empty bands raised by HSE06's shift. Tauc's line is fitted where α is 100,000 to 400,000 per cm. The index is at 1550 nm, from that spectrum alone. The index leaves out the defects' absorption, below the Tauc gap or under 0.25 eV in r²SCAN. A nearly gapless cell's index can be a fifth from the others'.", "check_against_measurements": {"summary": "Against measurements on chalcogenide films and glasses, this method's mean error, and its root-mean-square error in a change, were: density 3% low and 4% (32 cases, and 1 with no value); Young's modulus 14% low and 20% (32 cases); index 7% high and 11% (18 cases); dielectric constant κ 4% high and 24% (8 cases, and 2 with no value); Tauc gap 22% low and 29% (27 cases). Over amorphous materials of all sorts, they were 1% high and 2% for 50 bond lengths, and 1% high and 13% for 53 coordination numbers. Between like materials the Tauc gap did no better than predicting no change. There were too few cases to judge dielectric constant κ. No formation energy or thermal conductivity was compared.", "properties": {"density": {"bar": "met", "least_change_taken_as_resolved": "10%"}, "Young's modulus": {"bar": "missed, with an error in a change of 20%, against a bar of 13% and 44% for predicting no change", "least_change_taken_as_resolved": "22%"}, "refractive index": {"bar": "missed, with an error in a change of 11%, against a bar of 3.5% and 22% for predicting no change", "least_change_taken_as_resolved": "13%"}, "mean bond length": {"bar": "missed, with an error in a change of 2.7% among films, against a bar of 2% and 22% for predicting no change", "least_change_taken_as_resolved": "4%"}, "mean coordination number": {"bar": "missed, with an error in a change of 13% (15% among films), against a bar of 10% and 69% for predicting no change", "least_change_taken_as_resolved": "17%"}}, "failed": {"Tauc gap, between like materials": "an error in a change of 29%, against a bar of 9% and 24% for predicting no change"}}, "atoms_in_the_cell": {"As": 42, "Se": 56}, "density_g_per_cm3": 4.393, "youngs_modulus_gpa": 14.826, "mean_coordination": 2.429, "mean_bond_length_angstrom": 2.43, "formation_energy_ev_per_atom": -0.031, "refractive_index": 2.847, "tauc_gap_ev": 1.566, "bulk_modulus_gpa": 12.539, "shear_modulus_gpa": 5.69, "hse06_gap_between_levels_at_gamma_ev": 1.801, "failures": ["It gave no response to a field. Its Born charges missed their sum rule by over 0.1 e an atom, as a stalled run's can, and it is left out."], "structure_from_the_learned_potential": {"cubic_cell_side_angstrom": 14.221, "positions_angstrom": {"As": [[0.876, 13.571, 4.538], [9.934, 3.466, 13.495], [2.509, 13.387, 1.869], [7.6, 14.014, 0.999], [3.702, 9.435, 5.509], [12.743, 4.91, 5.97], [8.562, 12.693, 5.901], [12.466, 13.693, 2.515], [1.434, 1.319, 10.951], [7.814, 11.872, 9.151], [11.081, 11.096, 8.57], [1.792, 5.93, 12.211], [13.04, 9.899, 13.486], [0.653, 4.585, 8.967], [6.472, 1.682, 6.286], [12.161, 2.307, 10.806], [1.6, 6.277, 3.552], [1.75, 11.263, 13.149], [1.531, 8.368, 11.768], [6.805, 4.18, 11.995], [6.336, 9.047, 9.687], [2.439, 7.574, 8.301], [8.464, 6.568, 9.565], [10.369, 0.371, 3.594], [3.343, 0.167, 6.526], [9.958, 2.828, 6.942], [2.483, 2.69, 4.389], [6.458, 7.601, 4.13], [7.667, 5.832, 1.011], [13.04, 8.772, 9.931], [4.68, 1.536, 13.584], [10.931, 12.339, 1.045], [4.902, 3.264, 1.25], [8.859, 2.565, 9.196], [13.299, 1.757, 4.472], [2.278, 8.681, 3.634], [2.656, 6.246, 1.245], [7.024, 11.137, 2.846], [12.839, 7.72, 2.507], [9.974, 8.005, 3.523], [4.421, 14.155, 9.655], [12.496, 1.248, 13.089]], "Se": [[0.659, 1.083, 13.245], [4.313, 1.741, 3.103], [11.694, 8.661, 11.923], [6.074, 5.577, 2.863], [6.882, 0.664, 13.098], [10.346, 0.877, 10.106], [9.895, 0.225, 0.322], [3.195, 4.983, 4.798], [10.738, 5.053, 7.359], [13.63, 2.781, 6.635], [2.929, 9.188, 13.524], [14.047, 6.295, 7.447], [7.402, 0.825, 8.352], [2.653, 3.894, 0.755], [13.97, 5.319, 11.105], [12.128, 12.131, 13.176], [7.631, 9.883, 7.784], [11.176, 8.68, 8.365], [0.569, 2.899, 2.934], [3.546, 1.78, 8.357], [1.308, 9.446, 5.693], [2.23, 13.315, 10.387], [4.411, 7.618, 6.927], [4.724, 2.983, 11.669], [10.617, 13.905, 5.923], [6.161, 11.193, 10.801], [6.469, 5.19, 9.846], [4.508, 12.452, 0.98], [2.939, 12.383, 4.014], [0.55, 6.334, 0.072], [10.297, 5.446, 10.677], [9.17, 11.255, 3.994], [9.741, 11.429, 10.52], [4.6, 12.697, 7.741], [6.92, 8.844, 2.124], [10.062, 5.83, 13.012], [13.279, 11.166, 9.606], [7.654, 11.623, 0.573], [13.68, 0.822, 9.711], [7.039, 14.132, 4.706], [11.071, 6.065, 2.449], [1.109, 13.505, 6.914], [12.051, 8.435, 4.703], [2.927, 5.379, 9.19], [13.28, 12.063, 4.106], [7.93, 3.521, 5.828], [3.175, 8.97, 10.116], [11.21, 2.645, 3.719], [8.503, 3.571, 1.258], [3.637, 12.75, 12.996], [0.989, 11.614, 1.16], [5.884, 5.763, 13.57], [11.639, 9.403, 1.169], [8.577, 7.146, 5.244], [12.198, 3.316, 0.087], [8.062, 8.258, 11.172]]}}, "structure_relaxed_by_dft": {"cubic_cell_side_angstrom": 14.196, "positions_angstrom": {"As": [[0.81, 13.445, 4.594], [9.864, 3.49, 13.438], [2.521, 13.377, 1.88], [7.552, 13.949, 0.892], [3.664, 9.375, 5.51], [12.76, 4.951, 6.002], [8.46, 12.773, 5.863], [12.439, 13.688, 2.491], [1.377, 1.304, 10.806], [8.028, 11.955, 9.195], [11.252, 11.182, 8.808], [1.79, 5.954, 12.236], [13.058, 9.834, 13.525], [0.617, 4.58, 8.978], [6.411, 1.834, 6.136], [12.073, 2.229, 10.745], [1.515, 6.122, 3.66], [1.708, 11.292, 13.114], [1.602, 8.403, 11.702], [6.7, 4.103, 11.889], [6.351, 9.207, 9.51], [2.581, 7.509, 8.34], [8.332, 6.568, 9.544], [10.326, 0.422, 3.562], [3.307, 0.061, 6.5], [9.934, 2.894, 6.914], [2.498, 2.613, 4.415], [6.458, 7.638, 4.08], [7.645, 5.773, 0.991], [13.13, 8.692, 10.022], [4.638, 1.525, 13.583], [10.909, 12.349, 1.008], [4.914, 3.256, 1.286], [8.748, 2.621, 9.109], [13.289, 1.753, 4.508], [2.044, 8.585, 3.771], [2.618, 6.25, 1.362], [7.007, 11.125, 2.75], [12.874, 7.655, 2.523], [9.962, 7.985, 3.499], [4.495, 14.126, 9.586], [12.46, 1.224, 13.061]], "Se": [[0.637, 1.108, 13.149], [4.301, 1.675, 3.09], [11.76, 8.491, 12.024], [6.014, 5.594, 2.852], [6.829, 0.676, 12.993], [10.229, 0.872, 9.983], [9.848, 0.228, 0.238], [3.222, 4.894, 4.82], [10.771, 5.092, 7.416], [13.624, 2.802, 6.653], [2.908, 9.233, 13.516], [14.089, 6.343, 7.453], [7.362, 0.869, 8.162], [2.674, 3.91, 0.775], [13.955, 5.209, 11.178], [12.13, 12.079, 13.146], [7.849, 10.006, 7.74], [11.271, 8.789, 8.445], [0.586, 2.894, 2.966], [3.544, 1.729, 8.269], [1.312, 9.402, 5.912], [2.275, 13.29, 10.313], [4.463, 7.496, 6.846], [4.592, 2.927, 11.63], [10.577, 13.924, 5.856], [6.192, 11.331, 10.689], [6.35, 5.166, 9.763], [4.482, 12.422, 0.951], [2.866, 12.272, 4.002], [0.535, 6.356, 0.104], [10.184, 5.506, 10.685], [9.108, 11.346, 3.949], [9.786, 11.398, 10.721], [4.672, 12.636, 7.697], [7.002, 8.811, 2.062], [9.928, 5.882, 13.015], [13.394, 11.112, 9.944], [7.653, 11.566, 0.457], [13.576, 0.739, 9.635], [6.955, 14.182, 4.616], [11.069, 6.073, 2.335], [1.118, 13.258, 6.964], [12.032, 8.352, 4.699], [2.907, 5.275, 9.257], [13.183, 11.979, 4.05], [7.951, 3.6, 5.696], [3.421, 8.832, 10.168], [11.238, 2.67, 3.694], [8.467, 3.527, 1.268], [3.592, 12.786, 12.945], [0.954, 11.648, 1.14], [5.845, 5.661, 13.537], [11.745, 9.504, 1.307], [8.561, 7.146, 5.218], [12.139, 3.36, 14.196], [7.841, 8.243, 11.154]]}}, "run_times": ["melt and quench on a learned NEP in LAMMPS, and an anneal on PET-MAD-S 1.6, 6 runs (98 to 102 atoms): 964 to 1,169 s each on 4 vCPUs (AMD EPYC).", "r²SCAN+rVV10 relaxation in VASP, 6 runs (98 to 102 atoms): 335 to 1,030 s each on 16 vCPUs (AMD EPYC).", "r²SCAN response to a field in VASP, 3 runs (98 to 102 atoms): 1,243 to 3,345 s each on 16 vCPUs (AMD EPYC, Intel Xeon).", "r²SCAN+rVV10 elastic constants in VASP, 6 runs (98 to 102 atoms): 790 to 1,430 s each on 16 vCPUs (AMD EPYC).", "HSE06 levels in VASP, 4 runs (98 to 102 atoms): 122 to 321 s each on 16 vCPUs (AMD EPYC, Intel Xeon).", "r²SCAN optical spectrum in VASP, 4 runs (98 to 102 atoms): 360 to 776 s each on 16 vCPUs (AMD EPYC, Intel Xeon).", "r²SCAN+rVV10 force constants in VASP, 2 runs (102 atoms): 478 to 684 s each on 16 vCPUs (AMD EPYC).", "r²SCAN response to a field in VASP, with no result: 205 s on 16 vCPUs (AMD EPYC)."]}